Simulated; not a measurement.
{"formula": "ZrIn3", "space_group": "I4/mmm", "property": "surface energy and work function", "of": {"face": "(1 1 4)", "termination": "ZrIn3, with ZrIn3 at 2.57 Å beneath it as cut"}, "method": {"name": "r²SCAN on a slab", "program": "dft", "known_error": "In our r²SCAN tests, work functions were 0.2 eV too low on average and up to 0.7 (37 faces of 16 crystals), and five elements' mean surface energies within 21% of measurement; compounds' are untested."}, "notes": ["The surface stress is rough: in our test on one face of a metal, it went from 0.8 to 1.9 N/m with the mesh and the thickness.", "The cut breaks 17.3 In–In (3.06 to 3.24 Å) and 17.3 Zr–In (3.06 to 3.30 Å) bonds per nm², for the two new faces together.", "The slab is bare and stoichiometric. A learned potential (PET-OMat) chose its cut and starting positions, from which r²SCAN relaxed it. A reconstruction may have been missed, and no other thickness was tried."], "values": {"surface_energy_J_per_m2": 0.83, "work_function_eV": 4.09, "tensile_surface_stress_averaged_over_directions_N_per_m": 2.3, "outer_atoms_move_out_from_slab_middle_A": {"Zr": -0.17, "In": {"least": -0.07, "greatest": 0.37}}}, "structure": {"cell": {"a": 4.321, "c": 19.09}, "sites": [["Zr", "4e", 0, 0, 0.1191], ["In", "4c", 0, 0.5, 0], ["In", "4d", 0, 0.5, 0.25], ["In", "4e", 0, 0, 0.3764]], "relaxed_in": "r²SCAN", "starting_structure": "a calculated one from the Materials Project", "slab": {"atoms": 32, "thickness_A": 10.3, "surface_cell": {"a": 6.11, "b": 11.74, "gamma": 74.9}}}, "ground_state": {"method": "r²SCAN", "program": "dft", "energy_above_hull_meV_per_atom": 0, "magnetic_order": "none"}, "run_times": {"this_property": ["The learned potential PET-OMat, first guess at the structure, which DFT may not use (8 atoms): 8 s on 4 vCPUs (AMD EPYC).", "The learned potential PET-OMat, screening and relaxations of candidate slabs, 3 runs (at most 112 atoms): from 27 s (1 face) to 2.7 min (14 faces) on 16 vCPUs, summing to 3.9 min.", "r²SCAN relaxation in a fixed cell, 4 runs (cell with vacuum): from 17 s (16 atoms, 81 k-points, 5 steps) to 84 s (48 atoms, 18 k-points, 6 steps) on 16 vCPUs (AMD EPYC), summing to 3.4 min.", "r²SCAN single point, 6 runs: from 16 s (16 atoms, 169 k-points, cell with vacuum) to 73 s (48 atoms, 39 k-points, cell with vacuum) on 16 vCPUs (AMD EPYC), summing to 4.3 min.", "r²SCAN single point, 2 runs (8 atoms): 48 s (1,183 k-points) and 94 s (1,248 k-points) on 4 vCPUs (AMD EPYC).", "Together these used 3.3 vCPU-hours.", "These runs were for 4 cuts of its faces together."]}}